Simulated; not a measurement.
{"formula": "Ag2Au8Si", "space_group": "Imm2", "property": "plasma frequency and Fermi velocity", "method": {"name": "r²SCAN", "program": "The DFT code and BoltzTraP2 26.3.1", "known_error": "In our tests on 28 metals, its plasma frequencies missed the measured ones by 13% in the median and were mostly too high, most of all in the magnets Fe and FeSn, at 1.7 and 2.6 times the measured."}, "notes": ["BoltzTraP2 interpolated the bands from 2347 irreducible k-points. The sums over the Fermi surface are at 300 K, without spin–orbit coupling. The plasma frequency is Drude's, unscreened. All electrons are taken to have one mean free path λ, which isn't calculated. Correlations that make electrons heavier are left out."], "values": {"plasma_frequency_eV": 5.01, "rms_fermi_velocity_1e5_m_per_s": 9.16, "resistivity_times_mean_free_path_1e-16_ohm_m2": 18.6, "lowest_plasma_frequency_eV": 3.47, "highest_plasma_frequency_eV": 6.2, "resistivity_times_mean_free_path_along_best_axis_1e-16_ohm_m2": 12.2, "resistivity_times_mean_free_path_along_worst_axis_1e-16_ohm_m2": 36.7}, "structure": {"cell": {"a": 5.999, "b": 13.581, "c": 4.788}, "sites": [["Ag", "4d", 0, 0.3121, 0], ["Au", "4c", 0.2602, 0, 0.4746], ["Au", "4d", 0, 0.1896, 0.4978], ["Au", "8e", 0.2355, 0.3711, 0.5007], ["Si", "2a", 0, 0, 0.8789]], "relaxed_in": "r²SCAN", "starting_structure": "a calculated one from the Alexandria database"}, "ground_state": {"method": "r²SCAN", "program": "dft", "energy_above_hull_meV_per_atom": 37, "magnetic_order": "none"}, "notes_on_the_results": {"notes": ["The plasma frequency is 6.20 eV along c, 4.99 along a and 3.47 along b, with a root mean square of 5.01. On their own k-mesh, these sums have 0.20 states per eV and atom at the Fermi level.", "The resistivity times λ is 12.2 × 10⁻¹⁶ Ω m² along c, 19.3 along a and 36.7 along b, with a harmonic mean of 18.6.", "The remaining notes are on the crystal's structure and ground state.", "The crystal's relaxation began in space group Cm with 11 atoms in the primitive cell, and ended within 0.03 Å of the higher symmetry of space group Imm2."]}, "run_times": {"this_property": ["r²SCAN single point with band energies, 10 runs (11 atoms, 250 k-points): from 22 s (bands at 124 k-points) to 47 s (bands at 782 k-points) on 16 vCPUs (AMD EPYC), summing to 6.2 min.", "BoltzTraP2, band interpolation and Boltzmann transport, 4 runs (11 atoms, 6 bands): from 8 s (124 irreducible k-points) to 37 s (2,347 irreducible k-points) on 4 vCPUs (AMD EPYC), summing to 68 s.", "Together these used 1.7 vCPU-hours."]}}